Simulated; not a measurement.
{"formula": "TlFeMo2O8", "space_group": "P-3m1", "property": "magnetic ground state among collinear orders", "method": {"name": "r²SCAN+U (U = 2.5 eV on Fe and 2.7 eV on Mo)", "program": "dft", "known_error": "On oxides and halides with a U in our tests, it told rightly whether a magnet has a net moment or is an antiferromagnet in 158 of 184, missed measured ordered moments by 0.3 μB on average, and gave an order to 10 of 11 that really have none. Its competing phases and elements may have used any of our builds. Put on one zero, their energies agreed within 0.13 meV per atom in nine of ten, but about one magnetic run in fifty ended in another state."}, "notes": ["The moments are spins alone, and a site's is that within a sphere whose radius is about 0.4 of its atom's shortest bond.", "A label such as O2 counts that element's sites, in the structure's order.", "The values with spin–orbit coupling rest on a further run, with no atom moved and the spins started along c. All the others leave it out.", "In our tests on oxides, the gap in r²SCAN with a U missed measured ones by 0.5 eV on average, and was about as often too wide as too narrow.", "The nearest spins form triangles, whose three spins can't all be opposed. So a non-collinear order, which this search leaves out, may be lower."], "caution": "Some of these results are doubtful; see the notes after them.", "values": {"magnetic_order": "antiferromagnetic", "kind_of_order_is_decided_in_this_method": false, "net_moment_μB_per_formula_unit": 0.0, "site_moments_μB": {"Fe": [4.05, -4.05], "O2": [0.06, -0.06]}, "with_spin_orbit": {"sizes_of_spin_moments_μB": {"Fe": 4.05}}, "without_it_on_the_same_k_points": {"sizes_of_spin_moments_μB": {"Fe": 4.05}}, "list_of_orders": [{"order": "the ground state's order (spins opposed in 2/3 of the Fe–Fe pairs at 5.71 Å and all at 7.35 Å)", "energy_meV_per_magnetic_atom": -0.6}, {"order": "spins opposed in 2/3 of the Fe–Fe pairs at 5.71 Å and none at 7.35 Å", "energy_meV_per_magnetic_atom": -0.4}, {"order": "spins opposed in none of the Fe–Fe pairs at 5.71 Å and all at 7.35 Å", "energy_meV_per_magnetic_atom": 0.0}, {"order": "parallel spins", "energy_meV_per_magnetic_atom": 0}]}, "structure": {"cell": {"a": 5.708, "c": 7.345}, "sites": [["Tl", "1a", 0, 0, 0], ["Fe", "1b", 0, 0, 0.5], ["Mo", "2d", "1/3", "2/3", 0.2627], ["O", "2d", "1/3", "2/3", 0.0281], ["O", "6i", 0.1623, 0.8377, 0.3387]], "relaxed_in": "r²SCAN+U (U = 2.5 eV on Fe and 2.7 eV on Mo)", "starting_structure": "a calculated one from the Open Quantum Materials Database"}, "ground_state": {"method": "r²SCAN+U", "program": "dft", "energy_above_hull_meV_per_atom": 8}, "notes_on_the_results": {"notes": ["By their coarse meshes of k-points, the list's energies can be several meV off.", "The lowest orders that were compared lie within 1 meV per magnetic atom of each other, so in this method the crystal would order only below about 10 K, if at all, unless other pairs of spins couple more strongly.", "The crystal lies 8 meV per atom above another structure of this formula, one from the Materials Project in space group Pnma.", "The magnetic order is undecided, since the lowest states are too close to rank with confidence. One of them has a net moment of 5.0 μB per formula unit, and the values are for another. Spins are opposed in 2/3 of the Fe–Fe pairs at 5.71 Å and in all at 7.35 Å. The spins form alternating (011) layers, 4.1 Å apart.", "This is the lowest state found from five collinear starts. The list's distances and energies, per Fe, are from rougher runs with fewer k-points, on the structure relaxed from parallel spins. With the full k-points, and relaxed only where that promised a gain, this state lies 0.5 meV per Fe below parallel spins. Relaxing this order promised next to no gain, so its structure is the one to which the parallel start relaxed. The gap depends on the order: in r²SCAN+U and on the same k-points, another state, with a net moment of 5.0 μB per formula unit, has a gap that is 0.23 eV narrower. The list leaves out the state without moments, which lies at +3063."]}}